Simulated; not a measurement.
{"formula": "Mn3CoP2", "space_group": "Pmc2_1", "property": "plasma frequency and Fermi velocity", "method": {"name": "r²SCAN", "program": "The DFT code and BoltzTraP2 26.3.1", "known_error": "In our tests on 28 metals, its plasma frequencies missed the measured ones by 13% in the median and were mostly too high, most of all in the magnets Fe and FeSn, at 1.7 and 2.6 times the measured."}, "notes": ["BoltzTraP2 interpolated the bands from 342 irreducible k-points. The sums over the Fermi surface are at 300 K, without spin–orbit coupling. The plasma frequency is Drude's, unscreened. All electrons are taken to have one mean free path λ, which isn't calculated. Correlations that make electrons heavier are left out.", "These are the figures of the magnetic order that is given, and can change much with that order.", "The remaining notes are on the crystal's structure and ground state.", "r²SCAN puts the magnetic metals Cr, Fe and Co too low in energy beside many of their compounds, so one that has been made can seem unstable, most of all where that element is among its competing phases.", "r²SCAN can give a metal moments that are too large, or that the real one lacks, and can choose the wrong order.", "r²SCAN's large moments on Mn made several metals' volumes over 5% too large in our tests."], "caution": "Some of these results are doubtful; see the notes after them.", "values": {"plasma_frequency_eV": 0.41, "rms_fermi_velocity_1e5_m_per_s": 1.16, "resistivity_times_mean_free_path_1e-16_ohm_m2": 367, "lowest_plasma_frequency_eV": 0.31, "highest_plasma_frequency_eV": 0.51, "resistivity_times_mean_free_path_along_best_axis_1e-16_ohm_m2": 242, "resistivity_times_mean_free_path_along_worst_axis_1e-16_ohm_m2": 510}, "structure": {"cell": {"a": 3.566, "b": 6.653, "c": 5.965}, "sites": [["Mn", "2a", 0, 0.079, 0], ["Mn", "2a", 0, 0.3131, 0.3672], ["Mn", "2b", 0.5, 0.4225, 0.0433], ["Co", "2b", 0.5, 0.1826, 0.6715], ["P", "2a", 0, 0.374, 0.7374], ["P", "2b", 0.5, 0.1236, 0.3021]], "relaxed_in": "r²SCAN", "starting_structure": "a guess, made by putting other elements into another crystal's structure, and relaxing or resizing it with learned potentials"}, "ground_state": {"method": "r²SCAN", "program": "dft", "energy_above_hull_meV_per_atom": 17, "magnetic_order": "antiferromagnetic", "kind_of_order_is_decided_in_this_method": false}, "notes_on_the_results": {"notes": ["The plasma frequency is 0.51 eV along a, 0.39 along b and 0.31 along c, with a root mean square of 0.41. On their own k-mesh, these sums have 0.057 states per eV and atom at the Fermi level.", "The resistivity times λ is 242 × 10⁻¹⁶ Ω m² along a, 478 along b and 510 along c, with a harmonic mean of 367.", "In this method it has few carriers, whose number rests on a slight overlap of the bands, so these figures are only rough.", "The remaining notes are on the crystal's structure and ground state.", "The magnetic order is undecided, since the runs disagree on how the lowest states rank.", "Against the structure on which the magnetic orders were first compared, the lowest one's relaxation strains the crystal by up to 3.5% and shifts atoms by up to 0.09 Å.", "The ground state's bands, in r²SCAN, touch or overlap only slightly, and that functional can close a real gap."]}, "run_times": {"this_property": ["r²SCAN single point with band energies, 5 runs (24 atoms, 324 k-points, spin-polarised): from 61 s (bands at 60 k-points) to 3.2 min (bands at 342 k-points) on 16 vCPUs (AMD EPYC), summing to 12 min.", "BoltzTraP2, band interpolation and Boltzmann transport, 3 runs (24 atoms, 16 bands): from 3 s (60 irreducible k-points) to 4 s (342 irreducible k-points) on 4 vCPUs (Intel Xeon), summing to 10 s.", "Together these used 3.1 vCPU-hours."]}}